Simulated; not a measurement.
{"formula": "Al2TiO5", "space_group": "Cmcm", "property": "lattice thermal conductivity", "of": {"temperature_K": 600}, "method": {"name": "the phonons' Boltzmann equation with three-phonon, four-phonon and isotope scattering, and wave-like tunnelling between branches, on forces from r²SCAN", "program": "The DFT code, phono3py 4.13 and FourPhonon 1.3, with our own scripts for the force constants", "known_error": "In our test of r²SCAN near 300 K on 7 crystals with such strongly damped phonons, it was typically a factor of 1.4 from the measured value, and mostly too low."}, "notes": ["The crystal is taken as perfectly ordered, and any mixing of its elements on one kind of site, as in a solid solution, would usually lower the conductivity, and greatly if their masses differ widely.", "The conductivity is a mean over directions, for the perfect lattice as it is at 0 K, whether or not that survives to this temperature.", "The force constants were fitted to the forces in 86 randomly displaced supercells, with Born charges found by perturbation theory with r²SCAN.", "The strongest bonds set the cubic forces' share, which says little of a loosely held atom.", "The carriers' medians are weighted by the heat that each mode carries, and that of the free path needn't be the product of the other two. These medians follow whichever modes still carry the heat, so more scattering can raise them.", "Branches are counted from the lowest at each wavevector.", "The phonons' mesh has 550 wavevectors, and a listed mode's share of the heat is that of all its equivalent wavevectors together. The modes nearest Γ also stand for the longer waves that the mesh misses, so their shares, and those of the lowest frequencies, depend on the mesh.", "Tunnelling between branches is in the conductivity, and is left out of the shares of the heat and of the medians. Tunnelling isn't calculated again for any figure in grains, with one isotope or without four-phonon scattering.", "The grains' walls are taken to scatter every phonon.", "Wavevectors q are in the reciprocal axes of the conventional cell.", "The remaining notes are on the crystal's structure and ground state.", "In a wide-gap oxide of Ti, V, Nb, Ta, Mo or W, the gap in r²SCAN is typically 0 to 15% below the measured edge of absorption, by our tests."], "caution": "Some of these results are doubtful; see the notes after them.", "values": {"conductivity_W_per_m_K": 6.3, "conductivity_by_axis_W_per_m_K": {"a": 5.9, "b": 6.6, "c": 6.5}, "isotopically_pure_conductivity_W_per_m_K": 6.3, "conductivity_in_100_nm_grains_W_per_m_K": 4.5, "lattice_thermal_diffusivity_mm2_per_s": 1.7, "isochoric_heat_capacity_MJ_per_m3_K": 3.64, "heat_carriers": {"median_free_path_nm": 30, "median_speed_km_per_s": 4.5, "median_lifetime_ps": 6.2, "percent_of_heat_capacity_that_carries_half_the_heat": 0.28}, "frequency_below_which_heat_is_carried_cm-1": {"50%": 91, "90%": 419}, "percent_of_heat_by_frequency_cm-1": {"0 to 100": 52, "100 to 200": 25, "200 to 300": 6, "300 to 400": 6, "400 to 500": 4, "500 to 600": 4, "over 600": 3}, "percent_of_heat_by_branch": {"1": 34, "2": 19, "3": 15, "4": 5, "5": 4, "6": 1, "7 to 48": 21}, "modes_that_carry_the_most_heat": [{"branch": 1, "at": "q = (0, 1/5, 0)", "equivalent_wavevectors": 2, "frequency_cm-1": 32, "speed_km_per_s": 4.5, "lifetime_ps": 130, "percent_of_heat": 8.2}, {"branch": 2, "at": "q = (0, 0, 1/5)", "equivalent_wavevectors": 2, "frequency_cm-1": 42, "speed_km_per_s": 6.0, "lifetime_ps": 58, "percent_of_heat": 6.3}, {"branch": 1, "at": "q = (0, 1/5, 1/5)", "equivalent_wavevectors": 4, "frequency_cm-1": 53, "speed_km_per_s": 5.5, "lifetime_ps": 35, "percent_of_heat": 5.7}, {"branch": 1, "at": "q = (1/11, 0, 0)", "equivalent_wavevectors": 2, "frequency_cm-1": 37, "speed_km_per_s": 4.5, "lifetime_ps": 66, "percent_of_heat": 5.3}, {"branch": 3, "at": "q = (1/11, 1/5, 0)", "equivalent_wavevectors": 4, "frequency_cm-1": 104, "speed_km_per_s": 9.1, "lifetime_ps": 7.3, "percent_of_heat": 3.7}, {"branch": 3, "at": "q = (0, 1/5, 0)", "equivalent_wavevectors": 2, "frequency_cm-1": 70, "speed_km_per_s": 9.7, "lifetime_ps": 9.6, "percent_of_heat": 2.8}, {"branch": 3, "at": "q = (1/11, 0, 0)", "equivalent_wavevectors": 2, "frequency_cm-1": 83, "speed_km_per_s": 9.5, "lifetime_ps": 6.8, "percent_of_heat": 2.4}, {"branch": 1, "at": "q = (0, 2/5, 1/5)", "equivalent_wavevectors": 4, "frequency_cm-1": 76, "speed_km_per_s": 4.8, "lifetime_ps": 22, "percent_of_heat": 2.2}], "heat_capacity_weighted_anharmonic_linewidth_percent_of_frequency": 5.4, "cubic_forces_at_classical_thermal_displacements_percent_of_harmonic": 17, "four_phonon_percent_of_heat_carrying_phonons_scattering": 14, "tunnelling_percent_of_conductivity": 20}, "structure": {"cell": {"a": 3.592, "b": 9.346, "c": 9.67}, "sites": [["Al", "8f", 0, 0.1405, 0.0557], ["Ti", "4c", 0, 0.8159, 0.25], ["O", "4c", 0, 0.2359, 0.25], ["O", "8f", 0, 0.0445, 0.617], ["O", "8f", 0, 0.3125, 0.5665]], "relaxed_in": "r²SCAN", "starting_structure": "a calculated one from the Materials Project"}, "ground_state": {"method": "r²SCAN", "program": "dft", "energy_above_hull_meV_per_atom": 22, "magnetic_order": "none"}, "notes_on_the_results": {"notes": ["The conductivity would be 14% higher without four-phonon scattering, and unchanged in the relaxation-time approximation.", "Our own correction for the longest sound waves, which phono3py's mesh samples poorly, gives 14% of the conductivity.", "At 600 K its phonons are strongly damped. Heat then also shifts their frequencies, which is left out, and can change the value by a third or more.", "A separate calculation of its harmonic spectrum, by frozen waves, found no imaginary mode at its own wavevectors."]}, "run_times": {"this_property": ["Drawing of randomly displaced supercells: 3 s on 4 vCPUs (AMD EPYC).", "r²SCAN single point, 80 runs: from 6 s (48 atoms, 12 k-points) to 26 s (80 atoms, 2×2×2 k-mesh) on 16 vCPUs, summing to 18 min.", "r²SCAN single point, 10 runs: from 20 s (48 atoms, 2×2×2 k-mesh) to 30 s (64 atoms, 6 k-points) on 4 vCPUs (AMD EPYC), summing to 4.1 min.", "r²SCAN DFPT permittivity and Born charges with their ground state (16 atoms, 80 k-points): 36 s on 16 vCPUs (AMD EPYC).", "phono3py and FourPhonon, phonon Boltzmann transport with three-phonon scattering and randomly sampled four-phonon processes, after a fit of force constants to given forces (16 atoms, 550 three-phonon q-points): 4.6 min on 16 vCPUs (AMD EPYC).", "Together these used 6.5 vCPU-hours."]}}